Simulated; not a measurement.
{"formula": "CuScO2", "space_group": "R-3m", "property": "point defect", "of": {"defect": "N on O's site"}, "method": {"name": "HSE06 supercell at one k-point, with the atoms held where r²SCAN left them after a search in PBEsol, and corrected for its size", "program": "VASP 6.6.1, with our DFT code for the band gap and the permittivities, and pydefect 0.10.1 for the correction", "known_error": "Only two deep acceptors' levels were checked, which were 0.06 and 0.13 eV deeper than measured; it binds localised holes less deeply than our study in r²SCAN, by up to 2 eV in the widest gaps."}, "notes": ["Charges from +1 to −1 were calculated, in a supercell of 60 atoms whose images lie 9.6 Å apart. There, at one mean-value k-point, away from Γ, VASP relaxed six defect structures with PBEsol, and then, with r²SCAN, the best at each charge that the defect held. A relaxation stops, often at its first step in the second functional, once it is predicted to gain under 4 meV more in the first or 8 meV in the second, and that gain is counted. One that runs out of steps may have up to 50 meV left. The size correction (after Kumagai and Oba) uses a static permittivity of 8.0 to 14.8 by axis.", "Only the nearest neighbours are listed, so longer bonds may be left out.", "The remaining notes are on the crystal's structure and ground state.", "r²SCAN binds monovalent Cu in oxides too weakly against divalent Cu and the metal, by about 0.1 eV for each Cu atom in our test against measurement. So it makes Cu₂O unstable against CuO and Cu, though the real one is stable.", "r²SCAN puts Cu's and Ag's filled d levels too high, so such a compound's gap is typically 0.8 to 1.5 eV too narrow, and can close."], "caution": "Some of these results are doubtful; see the notes after them.", "values": {"host_band_gap_eV": 3.6, "stable_charges": [0, -1], "further_charges_may_be_stable": true, "transition_levels": [{"charges": "0/-1", "above_valence_band_eV": 0.57, "below_conduction_band_eV": 3.03}]}, "structure": {"cell": {"a": 3.216, "c": 17.031}, "sites": [["Cu", "3a", 0, 0, 0], ["Sc", "3b", 0, 0, 0.5], ["O", "6c", 0, 0, 0.107]], "relaxed_in": "r²SCAN", "starting_structure": "a measured one from the Crystallography Open Database"}, "ground_state": {"method": "r²SCAN", "program": "our DFT code", "energy_above_hull_meV_per_atom": 12, "magnetic_order": "none"}, "notes_on_the_results": {"notes": ["VASP then ran HSE06 on two of the defect's structures and on the perfect cell, with the atoms held. Those are the states that were stable in r²SCAN or might become so, and the hybrid hasn't tested any other charge. The valence-band top is the perfect cell's highest level, moved by r²SCAN's step from its k-point to the true top, and the gap of 3.6 eV is HSE06's by our DFT code.", "As the Fermi level rises through the gap, the defect's charge goes from 0 to −1. (0/−1) lies 0.57 eV above the valence-band top and 3.03 eV below the conduction-band bottom. No positive state was found to be stable in the gap (but no starting structure put a second hole into the first one's distortion).", "Counting from the valence-band top, the study from r²SCAN's energies, in the same gap, has (0/−1) at 0.74 eV. That study's energy at a charge of 0 isn't plain r²SCAN's, whose self-interaction tends to spread a carrier. The trapped hole's energy is taken from its orbital, as calculated in the same structure without that carrier.", "At a charge of −1, it has 1 Cu at 1.79 Å and 3 Sc at 2.06 Å, where O had 1 Cu at 1.82 Å and 3 Sc at 2.12 Å. At a charge of 0, with one unpaired electron and 78% of the atoms' spin on one Cu and one N, it has 1 Cu at 1.74 Å and 3 Sc at 2.15 Å, where O had 1 Cu at 1.82 Å and 3 Sc at 2.12 Å.", "With self-interaction taken out, the study in r²SCAN traps a hole 0.74 eV from the valence-band top, at a charge of 0. Methods can differ by half an eV or more on such a carrier, even on one structure.", "HSE06 often makes so wide a gap too narrow, by a few tenths of an eV or, in the widest, by over 2 eV, so levels may lie further from one edge or both than is given, and one just inside the true gap may be missed."]}, "run_times": {"this_property": ["Our DFT code, r²SCAN single point (4 atoms, 196 k-points): 3 s on 4 vCPUs (AMD EPYC).", "Our DFT code, HSE06 single point with band energies, 2 runs (4 atoms, 196 k-points): 7 s (bands at 1 k-point) and 23 s (bands at 3 k-points) on 16 vCPUs (AMD EPYC).", "Our DFT code, r²SCAN single point with band energies (4 atoms, 432 k-points, bands at 4 k-points): 3 s on 4 vCPUs (AMD EPYC).", "Our DFT code, r²SCAN DFPT Γ-point phonons, permittivity and Born charges with their ground state (4 atoms, 338 k-points, further k-points of its own for the field's response): 13 s on 4 vCPUs (AMD EPYC).", "pydefect, finite-size charge corrections, 11 runs: 2 to 4 s each on 4 vCPUs, summing to 28 s.", "Its runs, timed or not, include those on the perfect crystal, and the semilocal search for the defect's structures."]}}